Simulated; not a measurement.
{"formula": "FeGe4P4", "space_group": "P1", "property": "Raman spectrum", "method": {"name": "harmonic modes at Γ, from force constants, Born charges and Raman tensors by perturbation theory in r²SCAN, with Placzek's formula for a powder's areas at 532 nm and 300 K, off resonance", "program": "The DFT code, with our own scripts for the modes, their symmetries and their areas", "known_error": "In our tests on 40 insulators, half of 110 measured Raman lines were met within 1.4%, and nine in ten within 7%; the line of largest area was the one that is measured strongest in 8 of 10 crystals (whose spectra we took from memory), and no efficiency was set against a measured one."}, "notes": ["Strongest means of largest area. Widths aren't calculated, and a narrow line may stand taller.", "Only a few kinds of bond are examined in naming a mode's motion, so it may also stretch others.", "Polar modes are given at their transverse frequencies, with only the Raman area that is scattered within about 15 cm⁻¹ of those. Their longitudinal and oblique waves scatter at other frequencies, and are left out of the lines, the total and the shares.", "Stability away from Γ wasn't calculated.", "The remaining notes are on the crystal's structure and ground state.", "r²SCAN puts the magnetic metals Cr, Fe and Co too low in energy beside many of their compounds, so one that has been made can seem unstable, most of all where that element is among its competing phases."], "caution": "Some of these results are doubtful; see the notes after them.", "structure": {"cell": {"a": 5.015, "b": 5.696, "c": 6.232, "alpha": 85.43, "beta": 68.57, "gamma": 70.45}, "sites": [["Fe", "1a", 0, 0, 0], ["Ge", "1a", 0.2385, 0.3273, 0.4275], ["Ge", "1a", 0.3456, 0.5839, 0.8851], ["Ge", "1a", 0.6757, 0.7654, 0.2153], ["Ge", "1a", 0.8419, 0.963, 0.6921], ["P", "1a", 0.1503, 1.0018, 0.3008], ["P", "1a", 0.3185, 0.2039, 0.7722], ["P", "1a", 0.6429, 0.3807, 0.1135], ["P", "1a", 0.761, 0.6288, 0.5624]], "relaxed_in": "r²SCAN", "starting_structure": "a calculated one from the Alexandria database"}, "values": {"lines_allowed_by_symmetry": 24, "strongest_line_cm-1": 419, "strongest_line_percent_of_area": 14, "strongest_line_efficiency_1e-9_per_cm_per_sr": 5500, "total_efficiency_1e-9_per_cm_per_sr": 40000, "lines": [{"frequency_cm-1": 141, "symmetry": "A", "area_percent_of_strongest": 8, "kinetic_energy_and_motion": "Ge 84%"}, {"frequency_cm-1": 147, "symmetry": "A", "area_percent_of_strongest": 17, "kinetic_energy_and_motion": "Ge 84%, P 16%"}, {"frequency_cm-1": 151, "symmetry": "A", "area_percent_of_strongest": 17, "kinetic_energy_and_motion": "Ge 84%, P 15%"}, {"frequency_cm-1": 158, "symmetry": "A", "area_percent_of_strongest": 15, "kinetic_energy_and_motion": "Ge 83%"}, {"frequency_cm-1": 170, "symmetry": "A", "area_percent_of_strongest": 37, "kinetic_energy_and_motion": "Ge 84%"}, {"frequency_cm-1": 174, "symmetry": "A", "area_percent_of_strongest": 4, "kinetic_energy_and_motion": "Ge 83%"}, {"frequency_cm-1": 179, "symmetry": "A", "area_percent_of_strongest": 14, "kinetic_energy_and_motion": "Ge 85%"}, {"frequency_cm-1": 193, "symmetry": "A", "area_percent_of_strongest": 14, "kinetic_energy_and_motion": "Ge 83%, P 16%"}, {"frequency_cm-1": 217, "symmetry": "A", "area_percent_of_strongest": 31, "kinetic_energy_and_motion": "Ge 94%"}, {"frequency_cm-1": 260, "symmetry": "A", "area_percent_of_strongest": 31, "kinetic_energy_and_motion": "Fe 71%, Ge 24%"}, {"frequency_cm-1": 268, "symmetry": "A", "area_percent_of_strongest": 15, "kinetic_energy_and_motion": "Fe 69%, Ge 24%"}, {"frequency_cm-1": 272, "symmetry": "A", "area_percent_of_strongest": 21, "kinetic_energy_and_motion": "Fe 58%, Ge 25%, P 17%"}, {"frequency_cm-1": 325, "symmetry": "A", "area_percent_of_strongest": 14, "kinetic_energy_and_motion": "P 72%; stretches Ge–P"}, {"frequency_cm-1": 329, "symmetry": "A", "area_percent_of_strongest": 16, "kinetic_energy_and_motion": "P 82%; stretches Ge–P"}, {"frequency_cm-1": 338, "symmetry": "A", "area_percent_of_strongest": 87, "kinetic_energy_and_motion": "P 84%; stretches Ge–P"}, {"frequency_cm-1": 349, "symmetry": "A", "area_percent_of_strongest": 17, "kinetic_energy_and_motion": "P 88%; stretches Ge–P"}, {"frequency_cm-1": 354, "symmetry": "A", "area_percent_of_strongest": 34, "kinetic_energy_and_motion": "P 84%, Ge 15%; stretches Ge–P"}, {"frequency_cm-1": 363, "symmetry": "A", "area_percent_of_strongest": 21, "kinetic_energy_and_motion": "P 77%; stretches Ge–P"}, {"frequency_cm-1": 368, "symmetry": "A", "area_percent_of_strongest": 39, "kinetic_energy_and_motion": "P 87%; stretches Ge–P"}, {"frequency_cm-1": 371, "symmetry": "A", "area_percent_of_strongest": 55, "kinetic_energy_and_motion": "P 81%; stretches Ge–P"}, {"frequency_cm-1": 380, "symmetry": "A", "area_percent_of_strongest": 45, "kinetic_energy_and_motion": "P 83%, Ge 17%; stretches Ge–P"}, {"frequency_cm-1": 402, "symmetry": "A", "area_percent_of_strongest": 23, "kinetic_energy_and_motion": "P 81%, Ge 15%; stretches Ge–P"}, {"frequency_cm-1": 404, "symmetry": "A", "area_percent_of_strongest": 42, "kinetic_energy_and_motion": "P 77%, Ge 21%; stretches Ge–P"}, {"frequency_cm-1": 419, "symmetry": "A", "area_percent_of_strongest": 100, "kinetic_energy_and_motion": "P 78%, Ge 17%; stretches Ge–P"}], "optical_modes_by_where_symmetry_allows_them": {"Raman and infrared": "24A"}, "mean_electronic_permittivity": 16.51}, "ground_state": {"method": "r²SCAN", "program": "dft", "energy_above_hull_meV_per_atom": 72, "magnetic_order": "none"}, "notes_on_the_results": {"notes": ["The line at 338 cm⁻¹ is 87% as strong as the strongest, so a small error could make them change places.", "In the vibration at 419 cm⁻¹, with the largest move of an atom taken as 0.1 Å, the first-order changes of length include −0.01 to +0.10 Å for Fe–P (2.26 to 2.29 Å long, and changing most at 2.26) and −0.13 to +0.05 Å for Ge–P (2.30 to 2.40 Å long, and changing most at 2.30).", "For the three strongest lines, the sites with at least 15% of the kinetic energy are: P1 (59%) in the A line at 419 cm⁻¹; P2 (34%), P3 (26%) and P1 (19%) in the A line at 338 cm⁻¹; P3 (49%) and P2 (20%) in the A line at 371 cm⁻¹. An element's sites are numbered in the structure's order.", "With a least direct gap of only 1.25 eV in r²SCAN, the Raman strengths are rough, and in our test a gap of 1.2 eV gave ZnO the wrong strongest line. They grow fast as a gap narrows, so any error in the gap shows in them, and a laser of 2.33 eV that is near the real gap, or above it, gives other strengths, by resonance.", "The remaining notes are on the crystal's structure and ground state.", "At its size, the gap in r²SCAN is typically 20 to 40% too narrow, by our tests, and can be under half the real one."]}, "run_times": {"this_property": ["r²SCAN DFPT Γ-point phonons, permittivity and Born charges with their ground state (9 atoms, 150 k-points, further k-points of its own for the field's response): 3.0 min on 16 vCPUs (Intel Xeon).", "r²SCAN DFPT Raman tensors and χ⁽²⁾ with their ground state (9 atoms, 80 k-points, 336-point k-mesh for the density and further k-points of its own for the field's response): 17 min on 16 vCPUs (Intel Xeon).", "Together these used 5.4 vCPU-hours."]}}